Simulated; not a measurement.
{"formula": "BeS", "space_group": "F-43m", "property": "doping limits", "method": {"name": "r²SCAN supercells of the charged native defects, at one k-point, corrected for their size, and set against HSE06's band edges", "program": "VASP 6.6.1, with our DFT code for the band edges and the permittivity, and pydefect 0.10.1 for the correction", "known_error": "Where two crystals' limits differed by 0.75 eV or more, the one with the lower value had reached the higher measured carrier density in 26 of 26 p-type pairs, mostly against three oxides, and 36 of 47 n-type ones, and in wide gaps the limits can be too hopeful by 0.7 eV or more."}, "notes": ["The limits are from vacancies of Be and S; interstitial Be and S; the antisites S on Be and Be on S. Net charges are in brackets, with any spin. With its electrons paired, each is taken at its usual charges, or, if it has none, at growing charges of both signs, up to one that is too great for it, and beyond 4 only as far as its ions' full charges lead. Unpaired electrons are tried where one of those states has a level for them. A listed state needn't be the defect's stable one anywhere in the gap, and at a high charge may include carriers that the host traps beside it. The supercell has 54 atoms, and its images lie 10.3 Å apart. There, at one mean-value k-point, away from Γ, VASP relaxed 40 defect structures with PBEsol, and then, with r²SCAN, each defect's best at each charge that it held. A relaxation stops, often at its first step in the second functional, once it is predicted to gain under 4 meV more in the first or 8 meV in the second, and that gain is counted. One that runs out of steps may have up to 50 meV left. The size correction (after Kumagai and Oba) uses a static permittivity of 7.1.", "A limit is the Fermi level at which the first of these native defects costs nothing, and says nothing of whether a dopant dissolves or is shallow.", "The remaining notes are on the crystal's structure and ground state.", "The gap in r²SCAN is typically 20 to 30% too narrow, by our tests."], "caution": "Some of these results are doubtful; see the notes after them.", "structure": {"cell": {"a": 4.869}, "sites": [["Be", "4a", 0, 0, 0], ["S", "4c", 0.25, 0.25, 0.25]], "relaxed_in": "r²SCAN", "starting_structure": "a measured one from the Crystallography Open Database"}, "values": {"host_band_gap_eV": 4.09, "p_type_limit_above_valence_band_eV": null, "n_type_limit_below_conduction_band_eV": 0.06, "growth_for_these_limits": "the best for each doping"}, "ground_state": {"method": "r²SCAN", "program": "our DFT code", "energy_above_hull_meV_per_atom": 0, "magnetic_order": "none"}, "notes_on_the_results": {"notes": ["Aligned by the mean electrostatic potential, HSE06's valence-band top lies 0.45 eV below r²SCAN's, and its conduction-band bottom 0.04 eV above r²SCAN's, whose gap is 3.60 eV with the supercell's settings. The chemical potentials are bounded by the crystal's competing phases, calculated in our DFT code with r²SCAN at 0 K. Any lower form of its own formula is ignored.", "p-type limit: not settled, since the whole cell rearranged around one form of Be on S (4+), which might pin first. The structures that did settle put it at −0.40 eV or more, counted from the valence-band top into the gap. Only with the Fermi level at that value would interstitial Be (2+) cost nothing. This is with chemical potentials, counted from the elements at 0 K, of −2.44 eV for Be and 0.00 eV for S, in equilibrium with elemental S.", "In that growth, with the Fermi level at the valence-band top, the formation energies, in the order in which the donors would pin it, are 0.80 eV for interstitial Be (2+), 0.96 eV for the S vacancy (2+), 1.47 eV for S on Be (2+), 4.48 eV for Be on S (4+), 4.61 eV for Be on S (3+, spin 1/2), 2.19 eV for S on Be (+, spin 1/2), 5.00 eV for Be on S (2+), 3.07 eV for the S vacancy (+, spin 1/2), 3.84 eV for interstitial Be (+, spin 1/2) and 7.64 eV for Be on S (+, spin 1/2). Interstitial Be (2+) has 4 S at 2.08 to 2.10 Å.", "n-type limit: 0.06 eV, counted from the conduction-band bottom into the gap. With the Fermi level there, the Be vacancy (2−) costs nothing. The mean of this limit and that from DD-RSH-CAM's edge is too near zero to tell whether n-type doping is hindered. This is in the growth that favours n-type doping most, with chemical potentials, counted from the elements at 0 K, of 0.00 eV for Be and −2.44 eV for S, in equilibrium with elemental Be.", "In that growth, with the Fermi level at the conduction-band bottom, the formation energies, in the order in which the acceptors would pin it, are −0.12 eV for the Be vacancy (2−), 4.93 eV for the S vacancy (3−, spin 1/2), 3.86 eV for the S vacancy (2−), 2.13 eV for the Be vacancy (−, spin 1/2), 6.53 eV for Be on S (3−, spin 1/2), 8.82 eV for Be on S (4−), 4.82 eV for Be on S (2−), 9.68 eV for S on Be (4−), 8.58 eV for S on Be (3−, spin 1/2), 6.17 eV for S on Be (2−), 3.31 eV for the S vacancy (−, spin 1/2), 7.09 eV for interstitial S (2−), 4.45 eV for Be on S (−, spin 1/2), 7.00 eV for S on Be (−, spin 1/2) and 7.93 eV for interstitial S (−, spin 1/2). Where a defect costs more at a greater charge, by these energies it never takes that charge with the Fermi level in the gap. Around the Be vacancy (2−), its 4 nearest S (at first 2.11 Å away) move by under 0.05 Å on average.", "HSE06 often falls short in a gap this wide. DD-RSH-CAM, a hybrid whose exact exchange follows the crystal's screening in r²SCAN, puts the band edges 4.7 eV apart, by our DFT code and without spin–orbit coupling. With its edges in place of HSE06's, the same defects would give an n-type limit of 0.35 eV. In our tests on four oxides and nitrides, published n-type limits lay within about 0.2 eV of DD-RSH-CAM's, and three p-type ones between the two hybrids'.", "S on Be (4+) and S on Be (3+) are left out, since each doesn't hold that charge here, and takes electrons from the valence band or from distant atoms. Whether a defect holds a charge was tested only in PBEsol or r²SCAN, so a state that is left out might be held with the Fermi level between r²SCAN's band edge and HSE06's. A hole or an electron in a wide orbital that is made of a band's own states is taken to move with that band's edge from r²SCAN to HSE06. The formation energies above include that change, which is 0.08 eV for Be on S (4−)."]}, "run_times": {"this_property": ["Our DFT code, r²SCAN single point (2 atoms, 7×7×7 k-mesh): 1 s on 4 vCPUs (Intel Xeon).", "Our DFT code, HSE06 single point with band energies (2 atoms, 6×6×6 k-mesh, bands at 2 k-points): 3 s on 16 vCPUs (AMD EPYC).", "Our DFT code, r²SCAN single point with band energies (2 atoms, 9×9×9 k-mesh, bands at 4 k-points): 2 s on 4 vCPUs (AMD EPYC).", "Our DFT code, r²SCAN DFPT Γ-point phonons, permittivity and Born charges with their ground state (2 atoms, 7×7×7 k-mesh, 8×8×8 k-mesh for the field's response in a reduced basis): 19 s on 4 vCPUs (AMD EPYC).", "pydefect, finite-size charge corrections, 65 runs: 2 to 4 s each on 4 vCPUs, summing to 2.8 min.", "Our DFT code, r²SCAN DFPT permittivity and Born charges with their ground state (2 atoms, 7×7×7 k-mesh, 8×8×8 k-mesh for the field's response in a reduced basis): 6 s on 4 vCPUs (AMD EPYC).", "Our DFT code, RPA@r²SCAN dielectric matrix at one q-point with its ground state (2 atoms, 16 k-points, 259 empty bands, 150 eV screening cutoff): 2 s on 4 vCPUs (Intel Xeon).", "Our DFT code, DD-RSH-CAM single point (2 atoms, 6×6×6 k-mesh): 4 s on 16 vCPUs (Intel Xeon).", "Our DFT code, DD-RSH-CAM's screened stand-in single point with band energies (2 atoms, 6×6×6 k-mesh, bands at 2 k-points): 8 s on 16 vCPUs (AMD EPYC).", "Its runs, timed or not, include those on the perfect crystal, and any on an element, but not those behind its hull of competing phases."]}}